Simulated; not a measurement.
{"formula": "Ca3Al2N4", "space_group": "C2/c", "property": "point defect", "of": {"defect": "Tb on Ca's site", "site": ["Ca", "4e", 0, 0.1014, 0.25]}, "method": {"name": "r²SCAN supercell at one k-point, searched from several starting structures in PBEsol, corrected for its size, and set against HSE06's band edges, with the 4f electrons of Tb held in the core, as many as Tb³⁺ has", "program": "VASP 6.6.1, with our DFT code for the band edges and the permittivity, and pydefect 0.10.1 for the correction", "known_error": "This sort of defect wasn't checked systematically, but donors' levels deeper than 0.1 eV were 0.4 eV from measured ones on average, and anion vacancies' 0.6 eV; any level at which the 4f shell of Tb gains or loses an electron is missing, and so is any charge that needs one; formation energies were 0.5 eV off for Schottky and Frenkel pairs, nearly all in halides, and a like calculation of neutral oxygen vacancies was 0.8 eV off."}, "notes": ["Charges from +1 to −1 were calculated, in a supercell of 72 atoms whose images lie 9.9 Å apart. There, at one mean-value k-point, away from Γ, VASP relaxed nine defect structures with PBEsol, and then, with r²SCAN, the best at each charge that the defect held. A relaxation stops, often at its first step in the second functional, once it is predicted to gain under 4 meV more in the first or 8 meV in the second, and that gain is counted. One that runs out of steps may have up to 50 meV left. The size correction (after Kumagai and Oba) uses a static permittivity of 15 to 20 by axis. Of two sites it is on the one that is lowest at a charge of +1, by 0.09 eV in PBEsol. Its other charges were started only there, and on another site its levels may differ.", "The remaining notes are on the crystal's structure and ground state.", "The gap in r²SCAN is typically 20 to 30% too narrow, by our tests."], "caution": "Some of these results are doubtful; see the notes after them.", "values": {"host_band_gap_eV": 3.75, "stable_charges": [1, 0], "further_charges_may_be_stable": true, "transition_levels": [{"charges": "+1/0", "above_valence_band_eV": null, "below_conduction_band_eV": null}], "formation_energy_with_fermi_level_at_valence_band_top_eV": {"+1": -1.4, "0": null}, "formation_energy_with_fermi_level_in_mid_gap_eV": 0.47, "growth_for_these_energies": {"favours_the_defect": "most", "chemical_potentials_from_elements_at_0_K_eV": {"Tb": -1.43, "Ca": -0.12}, "in_equilibrium_with": ["solid Ca₃Al₃N₅ from the Materials Project", "solid Ca₂N from the Materials Project", "solid TbN from the Materials Project"]}, "unpaired_electrons_outside_4f_shells": {"+1": 0, "0": 1}}, "structure": {"cell": {"a": 10.553, "b": 8.23, "c": 5.495, "beta": 92.14}, "sites": [["Ca", "4e", 0, 0.1014, 0.25], ["Ca", "8f", 0.1157, 0.362, 0.546], ["Al", "8f", 0.2047, 0.1187, 0.912], ["N", "8f", 0.1221, 0.319, 0.0194], ["N", "8f", 0.1632, 0.0734, 0.5817]], "relaxed_in": "r²SCAN", "starting_structure": "a measured one from the Crystallography Open Database"}, "ground_state": {"method": "r²SCAN", "program": "our DFT code", "energy_above_hull_meV_per_atom": 0, "magnetic_order": "none"}, "notes_on_the_results": {"notes": ["Aligned by the mean electrostatic potential, HSE06's valence-band top lies 0.57 eV below r²SCAN's, and its conduction-band bottom 0.23 eV above r²SCAN's, whose gap is 2.95 eV with the supercell's settings. Unless it is said below, a deep level stays put while those edges move, so its depth changes by that edge's shift.", "It isn't known whether the defect can turn negative.", "At a charge of +1, it has 6 N at 2.41 to 2.47 Å, 4 Al at 2.93 to 2.97 Å and 2 Ca at 3.01 Å, where Ca had 6 N at 2.45 to 2.57 Å, 4 Al at 2.91 to 2.93 Å and 2 Ca at 2.93 Å. At a charge of 0 the defect has the localised electron. 46% of its orbital is on one Tb, with 15% in all on two Ca nearby. The Tb's 6 bonds to N, of 2.41 to 2.47 Å, change by between −0.01 and +0.12 Å.", "The following capture's numbers are only for information, and aren't settled, since the energy of one of its two charges isn't. At a charge of 0 the defect can capture a hole from the valence-band top, which frees 3.52 eV. The atoms then move, by 1.6 amu^½ Å in mass-weighted distance, and give 0.52 eV to phonons, so the emission peaks at 2.99 eV. Of that relaxation, 0.25 eV is the correction for the cell's size, mostly for the ions' polarisation beyond it. The motion and its forces are only those within the cell. By the forces that set off that motion, the phonons' mean energy is 64 meV, and so the Huang–Rhys factor is 8.1. That makes the band 0.43 eV wide at half its height in the cold, and 0.47 eV at 300 K. The two states' parabolas cross 4.3 eV up, which is the classical barrier to capture without light. Any error in HSE06's gap passes into these energies.", "The 4f electrons of Tb are held in the core, so any band edge, level or trapping that they would bring is left out. At a charge of −1 the extra electrons spread widely from each of the search's usual starting structures that settled in PBEsol, whose conduction band lies too low. So four distorted starting structures were relaxed again at a k-point where that band lies 0.39 eV higher. None gave a settled structure with those electrons localised in the gap. A DX centre isn't ruled out.", "At a charge of 0 the electron is loosely trapped. In our tests such ones came out up to 1.1 eV deeper than in HSE06, so that charge's energy and levels aren't settled.", "These numbers aren't settled, and are only for information. With the Fermi level at the valence-band top, the formation energy came out at 2.11 eV at a charge of 0. A localised carrier's energy is from an orbital of the distorted cell without it, and moves with its band edge from r²SCAN to HSE06. Counted from the valence-band top, the runs put the level (+1/0) at 3.52 eV.", "N₂ is taken as no richer than at 1000 K and 1 bar, and all else is at 0 K. With the Fermi level less than 1.40 eV above the valence-band top its energy is below zero, so it would form until it had pushed the Fermi level back.", "Only the nearest neighbours are listed, so longer bonds may be left out. HSE06 often makes so wide a gap too narrow, by a few tenths of an eV or, in the widest, by over 2 eV, so levels may lie further from one edge or both than is given, and one just inside the true gap may be missed. The edges' error also passes into the formation energies of charged states, and of those with a shallow or localised carrier.", "Another form of this crystal is 5 meV per atom lower, so this one may be unstable to a distortion that this supercell can't hold."]}, "run_times": {"this_property": ["Our DFT code, r²SCAN single point (18 atoms, 48 k-points): 7 s on 4 vCPUs (AMD EPYC).", "Our DFT code, HSE06 single point with band energies (18 atoms, 50 k-points, bands at 2 k-points): 86 s on 16 vCPUs (AMD EPYC).", "Our DFT code, r²SCAN single point with band energies (18 atoms, 90 k-points, bands at 4 k-points): 13 s on 4 vCPUs (AMD EPYC).", "Our DFT code, r²SCAN DFPT Γ-point phonons, permittivity and Born charges with their ground state (18 atoms, 72 k-points, further k-points of its own for the field's response): 33 s on 16 vCPUs (AMD EPYC).", "pydefect, finite-size charge corrections, 11 runs: 2 to 3 s each on 4 vCPUs, summing to 28 s.", "Its runs, timed or not, include those on the perfect crystal, and any on an element, but not those behind its hull of competing phases."]}}